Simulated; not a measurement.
{"formula": "Ca4Pd4Si3", "space_group": "C2/c", "property": "plasma frequency and Fermi velocity", "method": {"name": "r²SCAN", "program": "The DFT code and BoltzTraP2 26.3.1", "known_error": "In our tests on 28 metals, its plasma frequencies missed the measured ones by 13% in the median and were mostly too high, most of all in the magnets Fe and FeSn, at 1.7 and 2.6 times the measured."}, "notes": ["BoltzTraP2 interpolated the bands from 3094 irreducible k-points. The sums over the Fermi surface are at 300 K, without spin–orbit coupling. The plasma frequency is Drude's, unscreened. All electrons are taken to have one mean free path λ, which isn't calculated. Correlations that make electrons heavier are left out."], "values": {"plasma_frequency_eV": 2.62, "rms_fermi_velocity_1e5_m_per_s": 3.82, "resistivity_times_mean_free_path_1e-16_ohm_m2": 29.8, "lowest_plasma_frequency_eV": 2.21, "highest_plasma_frequency_eV": 3.18, "resistivity_times_mean_free_path_along_best_axis_1e-16_ohm_m2": 20.9, "resistivity_times_mean_free_path_along_worst_axis_1e-16_ohm_m2": 39.8}, "structure": {"cell": {"a": 20.845, "b": 5.68, "c": 7.825, "beta": 109.33}, "sites": [["Ca", "8f", 0.0676, 0.1336, 0.1736], ["Ca", "8f", 0.1695, 0.3754, 0.9068], ["Pd", "8f", 0.0616, 0.364, 0.5245], ["Pd", "8f", 0.2217, 0.1366, 0.3206], ["Si", "4e", 0, 0.6163, 0.25], ["Si", "8f", 0.1721, 0.1324, 0.5669]], "relaxed_in": "r²SCAN", "starting_structure": "a calculated one from the Materials Project"}, "ground_state": {"method": "r²SCAN", "program": "dft", "energy_above_hull_meV_per_atom": 0, "magnetic_order": "none"}, "notes_on_the_results": {"notes": ["The plasma frequency is 3.18 eV at 32° from a, 2.37 at 32° from the normal to the ab plane and 2.21 along b, with a root mean square of 2.62.", "The resistivity times λ is 20.9 × 10⁻¹⁶ Ω m² at 31° from a, 35.9 at 31° from the normal to the ab plane and 39.8 along b, with a harmonic mean of 29.8."]}, "run_times": {"this_property": ["r²SCAN single point with band energies, 14 runs (22 atoms, 135 k-points): from 22 s (bands at 58 k-points) to 79 s (bands at 619 k-points) on 16 vCPUs (AMD EPYC), summing to 12 min.", "BoltzTraP2, band interpolation and Boltzmann transport, 5 runs (22 atoms, 9 bands): from 2 s (58 irreducible k-points) to 44 s (3,094 irreducible k-points) on 4 vCPUs (Intel Xeon), summing to 56 s.", "Together these used 3.4 vCPU-hours."]}}